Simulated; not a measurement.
{"guest": "Ti", "face": "RuAl(100)", "about": "Ti in place of Al, from the face inwards. That bears on whether it gathers at the face of a growing film of RuAl, or is buried in it. The face was cut from the crystal with a = 2.99 Å, with Al outermost.", "method": "Plane-wave PAW DFT in VASP 6.6.1, with its usual datasets at 450 eV. rev-vdW-DF2 made the structures, from the proposals of the learned potential PET-MAD. RPBE, BEEF-vdW and r²SCAN+rVV10 are single points on those, with all lengths scaled to each one's own lattice. The face is an ideal one, in a small cell with no other defect, and energies are electronic unless they say otherwise. The slab is Al40Ru32, 11.8 Å thick with its lowest 24 atoms held, in a cell of 0.72 nm² by 25.5 Å. Its k-mesh is 3×3 for structures and 4×4 shifted for energies, which are extrapolated from a Gaussian smearing of 0.2 eV, and have a dipole correction. The slab's runs have no spin, and each state was tested for a magnet from one start in rev-vdW-DF2. Against rev-vdW-DF2's, lengths are +1.0% in RPBE, +0.6% in BEEF-vdW, -0.4% in r²SCAN+rVV10. The guest is counted from solid Ti, and the atom that it replaces from solid Al, which needn't be in equilibrium with this compound.", "search": "One Al atom was replaced in each of 3 of its planes. At each site, PET-MAD relaxed 32 starts up to 1.5 Å off the site, and DFT the lowest one or two that stayed within 2.4 Å of it and left the other atoms on theirs. Any structure in which whole planes of the film had slid was set aside, even if lower, since these values are for the unfaulted film. The guest may be lower between the atoms, on top of the face, or where a neighbour has filled the site, none of which is sought here, and nor is any barrier.", "known_errors": ["Our check against measurements, mostly quoted ones, had only lone atoms in pure metals, with no halogen and only two on a lattice site. It added the interstitials' zero-point energies. For the deepest H's energy against the enthalpy of solution in the bulk, in 14 cases (H), rev-vdW-DF2 was off by a mean 0.11 eV (24% of their mean size), and by 21% in the changes between them, which met our mark. The first figure is 42% in RPBE, 52% in BEEF-vdW and 23% in r²SCAN+rVV10. For the face's state against the deepest, beside the enthalpy of segregation, in 15 cases (C, S, Si and H), rev-vdW-DF2 was off by a mean 0.29 eV (23% of their mean size), and by 56% in the changes between them, which missed our mark. The first figure is 25% in RPBE, 25% in BEEF-vdW and 30% in r²SCAN+rVV10. Those on a lattice site were off by 0.70 eV (50%) and 0.75 eV (79%), against measurements that we had marked beforehand as weak.", "In random samples, the differences between a case's states and tops moved by a mean 0.01 eV (1% of their mean size) and at most 0.10 eV, in 174 cases, with two more k-points each way in rev-vdW-DF2. Lone atoms' formation energies then moved by a mean 0.01 eV (1% of their mean size) and at most 0.14 eV, in 171 cases. The Bader charges' grid wasn't tested.", "Our DFT code, a second code with its own datasets, differed on the energies between states and tops by a mean 0.02 eV (1% of their mean size) and at most 0.14 eV, in 122 cases, and in r²SCAN+rVV10 by a mean 0.02 eV (1% of their mean size) and at most 0.15 eV, in 122 cases. It didn't repeat the formation energies.", "On lattice sites, a larger slab moved those differences in rev-vdW-DF2 by a mean 0.11 eV (13% of their mean size) and at most 0.53 eV, in 18 cases, and the formation energies by a mean 0.09 eV (5% of their mean size) and at most 0.59 eV, in 20 cases.", "Between the atoms, a larger slab moved those differences in rev-vdW-DF2 by a mean 0.08 eV (4% of their mean size) and at most 0.37 eV, in 9 cases, and the formation energies by a mean 0.05 eV (4% of their mean size) and at most 0.20 eV, in 9 cases.", "With three times the starts, on the same potential, 1 of 119 states and 1 of 15 tops were new or over 0.05 eV lower."], "sites": [{"site_under_the_outermost_atoms_Å": 0.0, "the_guest_lies": "in the site", "formation_energy_eV": {"rev-vdW-DF2": -0.19, "RPBE": -0.23, "BEEF-vdW": -0.18, "r²SCAN+rVV10": -0.18, "range": "0.05 eV, 26% of their mean size", "signs": "agree"}, "energy_over_that_at_5.8_Å_eV": {"rev-vdW-DF2": 0.46, "RPBE": 0.36, "BEEF-vdW": 0.39, "r²SCAN+rVV10": 0.52, "range": "0.16 eV, 37% of their mean size", "signs": "agree"}, "in_rev-vdW-DF2": {"move_off_the_site_Å": 0.04, "height_over_the_clean_face's_outermost_atoms_Å": 0.04, "nearest_neighbours_Å": {"Ru": [2.46, 2.46, 2.46, 2.46], "Al": [2.86]}, "bader_charge_e": 1.12, "largest_move_of_a_film_atom_Å": 0.04, "it_and_its_neighbours_Å": "Ti 0.00 0.00 0.04; Ru 2.10 0.00 -1.24; Ru 0.00 2.10 -1.24; Ru 0.00 -2.10 -1.24; Ru -2.10 0.00 -1.24; Al 0.00 0.00 -2.83"}}, {"site_under_the_outermost_atoms_Å": 2.8, "the_guest_lies": "in the site", "formation_energy_eV": {"rev-vdW-DF2": -0.56, "RPBE": -0.5, "BEEF-vdW": -0.47, "r²SCAN+rVV10": -0.58, "range": "0.11 eV, 21% of their mean size", "signs": "agree"}, "energy_over_that_at_5.8_Å_eV": {"rev-vdW-DF2": 0.09, "RPBE": 0.08, "BEEF-vdW": 0.09, "r²SCAN+rVV10": 0.13, "range": "0.05 eV, of values near zero", "signs": "agree"}, "in_rev-vdW-DF2": {"move_off_the_site_Å": 0.04, "height_over_the_clean_face's_outermost_atoms_Å": -2.86, "nearest_neighbours_Å": {"Ru": [2.58, 2.58, 2.58, 2.58, 2.68, 2.68, 2.68, 2.68], "Al": [2.88, 2.92, 2.99, 2.99, 2.99, 2.99]}, "bader_charge_e": 1.33, "largest_move_of_a_film_atom_Å": 0.04, "it_and_its_neighbours_Å": "Ti 0.00 0.00 -2.86; Ru 0.00 2.14 -4.30; Ru -2.14 0.00 -4.30; Ru 2.14 0.00 -4.30; Ru 0.00 -2.14 -4.30; Ru 0.00 -2.12 -1.23; Ru 2.12 0.00 -1.23; Ru -2.12 0.00 -1.23; Ru 0.00 2.13 -1.23; Al 0.00 0.00 0.02; Al 0.00 0.00 -5.78; Al -2.11 -2.11 -2.80; Al 2.11 -2.11 -2.80; Al 2.11 2.11 -2.80; Al -2.11 2.11 -2.80"}}, {"site_under_the_outermost_atoms_Å": 5.8, "the_guest_lies": "in the site", "formation_energy_eV": {"rev-vdW-DF2": -0.65, "RPBE": -0.58, "BEEF-vdW": -0.57, "r²SCAN+rVV10": -0.71, "range": "0.14 eV, 22% of their mean size", "signs": "agree"}, "in_rev-vdW-DF2": {"move_off_the_site_Å": 0.01, "height_over_the_clean_face's_outermost_atoms_Å": -5.78, "nearest_neighbours_Å": {"Ru": [2.61, 2.61, 2.61, 2.61, 2.61, 2.61, 2.61, 2.61], "Al": [2.98, 2.99, 2.99, 2.99, 2.99, 3.0]}, "bader_charge_e": 1.33, "largest_move_of_a_film_atom_Å": 0.04, "it_and_its_neighbours_Å": "Ti 0.00 0.00 -5.78; Ru 0.00 2.13 -7.29; Ru -2.13 0.00 -7.29; Ru 0.00 -2.13 -7.29; Ru 2.13 0.00 -7.29; Ru -2.13 0.00 -4.27; Ru 0.00 -2.13 -4.27; Ru 0.00 2.13 -4.27; Ru 2.13 0.00 -4.27; Al 0.00 0.00 -2.80; Al -2.11 -2.11 -5.78; Al 2.11 -2.11 -5.78; Al 2.11 2.11 -5.78; Al -2.11 2.11 -5.78; Al 0.00 0.00 -8.78"}}], "run_times": ["rev-vdW-DF2 single points on a crystal at several volumes in VASP, 3 runs (1 to 2 atoms): 364 to 539 s each on 16 vCPUs (AMD EPYC).", "RPBE single points on a crystal at several volumes in VASP, 3 runs (1 to 2 atoms): 19 to 63 s each on 16 vCPUs (AMD EPYC).", "BEEF-vdW single points on a crystal at several volumes in VASP, 3 runs (1 to 2 atoms): 347 to 542 s each on 16 vCPUs (AMD EPYC).", "r²SCAN+rVV10 single points on a crystal at several volumes in VASP, 3 runs (1 to 2 atoms): 96 to 160 s each on 16 vCPUs (AMD EPYC).", "a search with the learned potential PET-MAD, 4 runs (72 atoms): 42 to 58 s each on 16 vCPUs (AMD EPYC).", "rev-vdW-DF2 relaxation of a slab in VASP, with the learned potential PET-MAD choosing the steps, 5 runs (72 atoms): 925 to 1,344 s each on 16 vCPUs (AMD EPYC, Intel Xeon).", "rev-vdW-DF2 single point on a slab in VASP, with Bader's charges by critic2, 4 runs (72 atoms): 643 to 1,101 s each on 16 vCPUs (AMD EPYC).", "RPBE, BEEF-vdW and r²SCAN+rVV10 single points on a slab in VASP, 4 runs (72 atoms): 2,233 to 4,960 s each on 16 vCPUs (AMD EPYC, Intel Xeon).", "rev-vdW-DF2 test for spin in VASP, 4 runs (72 atoms): 1,683 to 11,744 s each on 16 vCPUs (AMD EPYC)."]}